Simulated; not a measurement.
{"formula": "CaScPt2", "space_group": "P4/mmm", "property": "phonon-limited electrical resistivity", "method": {"name": "Harmonic phonons and their coupling to the electrons by linear response in r²SCAN, without spin–orbit coupling, and then the Boltzmann equation, whose result our own script scales to the converged plasma energy", "program": "dft", "known_error": "In our tests it gave 0.35 to 1.6 times the measured resistivities of 37 compounds, and typically 0.85 times."}, "notes": ["The mesh of phonons stands for a supercell 12 Å wide. The electrons' smearing of 0.4 eV, with which the phonons were calculated, can hide a weak charge-density wave. For the sums over the Fermi surface, the phonons and their coupling were interpolated onto a much denser mesh.", "The resistivity that is given without an axis is the inverse of the conductivity's mean over directions, the mean free path is a mean too, and the plasma energy a root mean square.", "Spin–orbit coupling is left out, which may matter with Pt.", "In our tests on 20 superconductors, λ in r²SCAN was typically 1.5 times the value inferred from experiment."], "values": {"resistivity_300K_microohm_cm": 7.2, "resistivity_by_axis_300K_microohm_cm": {"a": 7.2, "c": 7.4}, "resistivity_rise_300K_percent_per_K": 0.35, "resistivity_77K_microohm_cm": 1.5, "resistivity_of_8nm_wire_along_best_of_three_axes_300K_microohm_cm": 12, "current_weighted_mean_free_path_300K_nm": 15, "drude_lifetime_300K_fs": 17, "electronic_thermal_conductivity_by_wiedemann_franz_300K_W_per_m_K": 100, "plasma_energy_eV": 6.3, "plasma_energy_by_axis_eV": {"a": 6.3, "c": 6.3}, "root_mean_square_fermi_speed_1e6_m_per_s": 0.81, "states_of_both_spins_at_fermi_level_per_eV_per_atom": 0.44, "electron_phonon_coupling_lambda": 0.23, "transport_electron_phonon_coupling": 0.26, "phonon_energy_below_which_half_of_the_transport_coupling_lies_meV": 8.0, "phonon_energy_below_which_half_of_the_resistivity_at_77K_lies_meV": 7.6}, "structure": {"cell": {"a": 3.325, "c": 6.985}, "sites": [["Ca", "1a", 0, 0, 0], ["Sc", "1b", 0, 0, 0.5], ["Pt", "2h", 0.5, 0.5, 0.284]], "relaxed_in": "r²SCAN", "starting_structure": "a calculated one from the Alexandria database"}, "ground_state": {"method": "r²SCAN", "program": "dft", "energy_above_hull_meV_per_atom": 0, "magnetic_order": "none"}, "notes_on_the_results": {"notes": ["In μΩ cm, the resistivity is 1207 times the transport coupling, λ_tr, over the square of the plasma energy in eV, times 0.98 for how fully 300 K excites the phonons, and times 0.94 for the rest: the current favours the states that scatter least, and the bands change within kT of the Fermi level. The rise with temperature and the value at 77 K are by Ziman's formula, which at 77 K lay 10 to 80% above the full Boltzmann equation in our tests.", "The wire is a square one along a, the best of three directions at right angles, whose walls scatter every electron diffusely. Wires in other directions may differ: in our two tests on cubic metals, they gave up to 7% more in NiAl, and about twice as much in ReO₃.", "The mean free path isn't scaled to the converged plasma energy, and its convergence with the mesh for the Fermi surface wasn't checked. With an eighth of the points on the mesh for the Fermi surface, the resistivity comes out 1% higher, and the wire's differs by 1%. The full mesh's density of states is within 3% of the converged one. The phonons' own mesh wasn't refined. At q = (0, 0, 0.5), q = (0.5, 0, 0.5) and q = (0.5, 0.5, 0.5) in the reciprocal axes of the cell that is given, where a distortion would double the primitive cell, the phonons are merely interpolated, so an instability there could be missed."]}, "run_times": {"this_property": ["r²SCAN single point (4 atoms, 128 k-points): 6 s on 4 vCPUs (Intel Xeon).", "r²SCAN relaxation (4 atoms, 486 k-points, 4 steps): 12 s on 4 vCPUs (Intel Xeon).", "r²SCAN relaxation (4 atoms, 2,700 k-points, 4 steps): 23 s on 16 vCPUs (Intel Xeon).", "r²SCAN DFPT electron–phonon coupling with its ground state, Boltzmann resistivity and Eliashberg equations (4 atoms, 432 k-points, 16-point q-mesh, 16,000-point fine k- and q-mesh): 13 min on 16 vCPUs (Intel Xeon).", "Together these used 3.6 vCPU-hours."]}}